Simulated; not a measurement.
{"formula": "Zr4MoNi", "space_group": "F-43m", "property": "orbital make-up of the electronic states", "method": {"name": "r²SCAN, with Löwdin's projections of the states", "program": "our DFT code", "known_error": "In our tests on 61 crystals, our DFT code and VASP agreed within 0.05 eV on a centre and 1 point on a share nine times in ten, but another choice of orbitals often changes a share by 10 to 60% of itself, and typically moves a centre by 0.1 eV, or by 0.3 for an early metal's d and 0.7 for a metal's p."}, "notes": ["Our DFT code projects the states on free atoms' orbitals, made orthogonal by Löwdin's method, and our own script averages over energy, so counts and shares are approximate.", "A shell's centre is the mean energy of the middle 80% of its filled states, over all its element's atoms, and its marks are the means around their 10% and 90% points. Its count includes its share of the bonds, so a formally empty shell has one too.", "Energies are from the Fermi level, and states are counted down to −12 eV, or −17 for Zr 4d and Mo 4d. A shell may have gaps between its marks, so its centre is a mean and needn't be a level. Weight in a distant band can pull a mark far out, and the centre too.", "Densities of states are of both spins, and are converged to about 5%, except beside narrow peaks and in dips. Those at the Fermi level are averaged over about 0.1 eV, so beside a steep edge they take in its tail.", "The rest of the states lies in shells that aren't named, such as most elements' outer s, or in no orbital, as between the atoms. Most metals' empty p shells aren't projected on, so their neighbours' counts and shares take in part of that weight."], "values": {"filled_shells": {"Zr 4d": {"electrons_per_atom": 3.0, "centre_eV": -1.64, "lower_mark_eV": -3.3, "upper_mark_eV": -0.3}, "Mo 4d": {"electrons_per_atom": 5.4, "centre_eV": -1.58, "lower_mark_eV": -3.1, "upper_mark_eV": -0.4}, "Ni 3d": {"electrons_per_atom": 8.8, "centre_eV": -2.58, "lower_mark_eV": -3.2, "upper_mark_eV": -1.6}}, "states_at_the_fermi_level_per_eV_per_atom": 0.8, "mean_states_per_eV_per_atom_in_ranges_from_the_fermi_level": {"−1.5 to 0 eV": 1.26, "−0.3 to 0 eV": 1.13, "0 to 0.3 eV": 0.86, "0 to 1.5 eV": 0.91}, "shares_at_the_fermi_level_percent": {"Zr 4d": 60, "Mo 4d": 17, "Ni 3d": 5, "the rest": 17}, "states_at_the_fermi_level_per_eV_per_atom_of_its_element": {"Zr 4d": 0.72, "Mo 4d": 0.83, "Ni 3d": 0.23}}, "structure": {"cell": {"a": 12.405}, "sites": [["Zr", "16e", 0.1012, 0.1012, 0.1012], ["Zr", "24f", 0.315, 0, 0], ["Zr", "24g", 0.5472, 0.25, 0.25], ["Mo", "16e", 0.3321, 0.3321, 0.3321], ["Ni", "16e", 0.8908, 0.8908, 0.8908]], "relaxed_in": "r²SCAN", "starting_structure": "a calculated one from the Materials Project"}, "ground_state": {"method": "r²SCAN", "program": "our DFT code", "energy_above_hull_meV_per_atom": 0, "magnetic_order": "none"}, "notes_on_the_results": {"notes": ["Within 1.5 eV of the Fermi level the density of states, per eV and atom and averaged over about 0.1 eV, is highest (1.61) at −1.00 eV. It stays above half of that from −1.53 to −0.03 eV, which reaches beyond those 1.5 eV. Within 1.5 eV of the Fermi level it is lowest (0.58) at +0.45 eV."]}, "run_times": {"this_property": ["Our DFT code, r²SCAN single point with density of states (24 atoms, 5×5×5 k-mesh, 9×9×9 k-mesh for the density of states): 2.5 min on 16 vCPUs (Intel Xeon)."]}}